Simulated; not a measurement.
{"series": "Bi on La's site in different crystals", "what_changes": "the host, in order of its band gap", "about": "These values are gathered from the members' own records, and the series may have further members that aren't given here. A pair of members is compared in the methods that have both. The methods disagree on it if two put it in opposite orders, each by more than any stated margin, and it's otherwise too close to tell if one is within that margin. Signs are counted likewise. A percentage is null where the mean size is within the margin. Agreement between methods doesn't show that they're right.", "quantities": [{"quantity": "the donor level, at which it stops being positive, in eV below the conduction-band bottom", "methods_and_checks": ["Each member is one guest atom in a supercell at one k-point, corrected for the cell's size, and usually by a larger cell in r²SCAN, which in narrow gaps has four. With VASP its structures were searched for in PBEsol and relaxed in r²SCAN, with rVV10 where that is named. The hybrids HSE06 and DD-RSH-CAM, in our DFT code, start mainly from those and from each other's, and r²SCAN's levels are set against HSE06's band edges, so the three aren't independent. Spin–orbit coupling is left out. Where an element has several sites, members may be on different ones. A value that isn't settled is left out, and the members' own records have further doubts. On 104 measured levels r²SCAN was 14% of the gap off on average, which passed our mark. It missed on 3d metals on a site and in Ge. On 105 measured levels HSE06 was 13% of the gap off on average, which passed our mark. It missed on 3d metals on a site, on interstitials and in Ge. On 98 measured levels DD-RSH-CAM was 16% of the gap off on average, which passed our mark. It missed on 3d metals on a site, on interstitials, in Ge, on single acceptors, on interstitial hydrogen and on 3d metals. The tests of the method as it's run here weren't blind: the calculation, and our rules for which values count, were refined after results on those cases had been seen, though nothing was fitted to them. In earlier blind tests against measurement, all three passed our mark on hydrogen and missed it on single donors, and r²SCAN passed it on 3d metals and missed it on single acceptors. A level in the gap is never negative, so the tally of signs says nothing here."], "members": [{"member": "La2O3 (Ia-3)", "note": "It is (+2/0) in each method.", "r²SCAN": 3.35, "HSE06": 3.33, "DD-RSH-CAM": 3.59}, {"member": "La2O3 (P-3m1)", "note": "It is (+2/0) in each method.", "r²SCAN": 3.99, "HSE06": 3.88, "DD-RSH-CAM": 4.1}, {"member": "LaAlO3 (R-3c)", "note": "None is counted, though there may be one, in each method."}], "agreement": {"margin": 0.05, "all methods": {"on_each_member's_sign": {"agree": 2, "disagree": 0}, "on_each_pair's_order": {"agree": 1, "disagree": 0}}, "HSE06 against r²SCAN": {"on_each_member's_sign": {"agree": 2, "disagree": 0}, "on_each_pair's_order": {"agree": 1, "disagree": 0}, "mean_difference": -0.065, "mean_absolute_difference_as_percent_of_the_mean_size": 1.8, "mean_absolute_difference_in_changes_between_members_as_percent_of_their_mean_size": 14.1}, "DD-RSH-CAM against r²SCAN": {"on_each_member's_sign": {"agree": 2, "disagree": 0}, "on_each_pair's_order": {"agree": 1, "disagree": 0}, "mean_difference": 0.175, "mean_absolute_difference_as_percent_of_the_mean_size": 4.8, "mean_absolute_difference_in_changes_between_members_as_percent_of_their_mean_size": 20.3}}}, {"quantity": "the acceptor level, at which it turns negative, in eV above the valence-band top", "methods_and_checks": ["Each member is one guest atom in a supercell at one k-point, corrected for the cell's size, and usually by a larger cell in r²SCAN, which in narrow gaps has four. With VASP its structures were searched for in PBEsol and relaxed in r²SCAN, with rVV10 where that is named. The hybrids HSE06 and DD-RSH-CAM, in our DFT code, start mainly from those and from each other's, and r²SCAN's levels are set against HSE06's band edges, so the three aren't independent. Spin–orbit coupling is left out. Where an element has several sites, members may be on different ones. A value that isn't settled is left out, and the members' own records have further doubts. On 104 measured levels r²SCAN was 14% of the gap off on average, which passed our mark. It missed on 3d metals on a site and in Ge. On 105 measured levels HSE06 was 13% of the gap off on average, which passed our mark. It missed on 3d metals on a site, on interstitials and in Ge. On 98 measured levels DD-RSH-CAM was 16% of the gap off on average, which passed our mark. It missed on 3d metals on a site, on interstitials, in Ge, on single acceptors, on interstitial hydrogen and on 3d metals. The tests of the method as it's run here weren't blind: the calculation, and our rules for which values count, were refined after results on those cases had been seen, though nothing was fitted to them. In earlier blind tests against measurement, all three passed our mark on hydrogen and missed it on single donors, and r²SCAN passed it on 3d metals and missed it on single acceptors. A level in the gap is never negative, so the tally of signs says nothing here."], "members": [{"member": "La2O3 (Ia-3)", "note": "It is (0/−2) in each method.", "r²SCAN": 3.9, "HSE06": 3.87, "DD-RSH-CAM": 4.72}, {"member": "La2O3 (P-3m1)", "note": "It is (0/−2) in each method.", "r²SCAN": 4.01, "HSE06": 3.93, "DD-RSH-CAM": 4.58}, {"member": "LaAlO3 (R-3c)", "r²SCAN": 5.04, "HSE06": 4.96, "DD-RSH-CAM": 5.68}], "agreement": {"margin": 0.05, "all methods": {"on_each_member's_sign": {"agree": 3, "disagree": 0}, "on_each_pair's_order": {"agree": 2, "disagree": 1}}, "HSE06 against r²SCAN": {"on_each_member's_sign": {"agree": 3, "disagree": 0}, "on_each_pair's_order": {"agree": 3, "disagree": 0}, "mean_difference": -0.0633, "mean_absolute_difference_as_percent_of_the_mean_size": 1.5, "mean_absolute_difference_in_changes_between_members_as_percent_of_their_mean_size": 4.4}, "DD-RSH-CAM against r²SCAN": {"on_each_member's_sign": {"agree": 3, "disagree": 0}, "on_each_pair's_order": {"agree": 2, "disagree": 1}, "mean_difference": 0.677, "mean_absolute_difference_as_percent_of_the_mean_size": 15.7, "mean_absolute_difference_in_changes_between_members_as_percent_of_their_mean_size": 21.9}}}, {"quantity": "formation energy from the elements at 0 K, with the Fermi level in mid-gap, in eV", "methods_and_checks": ["The guest comes from its element at 0 K, and any atom that it replaces returns to its own, so no compound limits their chemical potentials. The Fermi level is in the middle of HSE06's gap, and each method has its own lowest charge there. The elements have r²SCAN's structures and magnetic orders in each method, but for weak moments and moves worth under 0.05 eV, and any change that r²SCAN found in a larger supercell is added in each. Unless it's noted otherwise, the r²SCAN and rev-vdW-DF2 values are VASP's, shifted by our DFT code's difference from it on single points in r²SCAN. The HSE06 value comes from the same code and supercells as its levels, with no dispersion forces. The rev-vdW-DF2 value comes from single points in VASP on r²SCAN's structures and spins, at each charge within 0.5 eV of the lowest in r²SCAN. HSE06's and rev-vdW-DF2's formation energies haven't been checked against measurements."], "members": [{"member": "La2O3 (Ia-3)", "note": "HSE06's value rests on elemental La, and a hybrid is poorly suited to a metal with partly filled d bands.", "r²SCAN": 6.19, "HSE06": 6.3, "rev-vdW-DF2": 5.7}, {"member": "La2O3 (P-3m1)", "note": "HSE06's value rests on elemental La, and a hybrid is poorly suited to a metal with partly filled d bands.", "r²SCAN": 5.98, "HSE06": 6.05, "rev-vdW-DF2": 5.58}, {"member": "LaAlO3 (R-3c)", "note": "HSE06's value rests on elemental La, and a hybrid is poorly suited to a metal with partly filled d bands.", "r²SCAN": 6.95, "HSE06": 7.03, "rev-vdW-DF2": 6.43}], "agreement": {"margin": 0.1, "all methods": {"on_each_member's_sign": {"agree": 3, "disagree": 0}, "on_each_pair's_order": {"agree": 3, "disagree": 0}}, "HSE06 against r²SCAN": {"on_each_member's_sign": {"agree": 3, "disagree": 0}, "on_each_pair's_order": {"agree": 3, "disagree": 0}, "mean_difference": 0.0867, "mean_absolute_difference_as_percent_of_the_mean_size": 1.4, "mean_absolute_difference_in_changes_between_members_as_percent_of_their_mean_size": 4.1}, "rev-vdW-DF2 against r²SCAN": {"on_each_member's_sign": {"agree": 3, "disagree": 0}, "on_each_pair's_order": {"agree": 3, "disagree": 0}, "mean_difference": -0.47, "mean_absolute_difference_as_percent_of_the_mean_size": 7.4, "mean_absolute_difference_in_changes_between_members_as_percent_of_their_mean_size": 12.4}}}]}